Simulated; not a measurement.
{"formula": "CdBr2", "space_group": "R-3m", "property": "phonon spectrum", "method": {"name": "harmonic phonons by finite displacements in r²SCAN+rVV10", "program": "The DFT code for the forces and phonopy 4.13 for the interpolation, with our own scripts for the force constants and sums", "known_error": "In our tests of r²SCAN on insulators without moments, the highest optical frequency at Γ, without any longitudinal shift, was typically 1.3% from the measured one (91 crystals) and the entropy at 298 K 1.2% (62), with nine in ten within about 6 and 4%, but one soft polar mode was 30% too low."}, "notes": ["The force constants are from frozen waves at 8 distinct wavevectors, on a superlattice that is at least 15 Å across.", "The LO–TO splitting is from Born charges and ε∞ found by perturbation theory with r²SCAN.", "The sums over the modes are given whether or not the crystal survives to each temperature, and leave out anharmonicity and thermal expansion.", "An instability between the calculated wavevectors could be missed, as could a weak one to a uniform strain.", "The Debye temperature is that of a Debye spectrum with the same mean frequency, and can lie far from the usual one, which rests on the sound waves.", "The dispersion's lines are in the reciprocal axes of the conventional cell, and run from Γ up to the wave that doubles the primitive cell. A point with * is interpolated, which is least sure for the lowest branches, and can make a real mode imaginary. At ζ = 0 the longitudinal modes have their shift for that direction.", "Wavevectors q are in the reciprocal axes of the conventional cell.", "The remaining notes are on the crystal's structure and ground state.", "The gap of a halide in r²SCAN+rVV10 is typically 25 to 35% too narrow, by our tests."], "values": {"has_imaginary_modes": false, "highest_frequency_cm-1": 185, "optical_frequencies_at_gamma_cm-1": [19, 19, 38, 78, 78, 82, 82, 113, 113, 115, 115, 142, 149, 164, 185], "frequencies_at_zone_boundary_cm-1": {"q = (0, 0, 3/2)": [13, 13, 13, 13, 26, 26, 79, 79, 81, 81, 114, 114, 114, 114, 145, 146, 184, 184], "q = (0, 1/2, 1)": [44, 46, 53, 55, 76, 83, 87, 90, 107, 113, 129, 132, 141, 143, 145, 146, 168, 171], "q = (1/2, 0, 1/2)": [44, 45, 53, 54, 79, 80, 88, 88, 110, 110, 130, 131, 142, 142, 145, 146, 169, 169]}, "dispersion_cm-1": {"(ζ, 0, 0)": {"ζ = 0": [0, 0, 0, 19, 19, 38, 78, 78, 82, 82, 113, 115, 115, 142, 149, 164, 169, 185], "ζ = 3/8*": [39, 42, 49, 51, 78, 80, 82, 86, 113, 122, 128, 129, 136, 137, 143, 145, 166, 173], "ζ = 3/4": [31, 32, 39, 40, 66, 67, 80, 81, 113, 115, 122, 123, 139, 140, 144, 146, 163, 170], "ζ = 9/8*": [19, 22, 27, 29, 40, 41, 78, 82, 92, 94, 116, 118, 134, 143, 144, 148, 172, 174], "ζ = 3/2": [44, 46, 53, 55, 76, 83, 87, 90, 107, 113, 129, 132, 141, 143, 145, 146, 168, 171]}, "(ζ, ζ, 0)": {"ζ = 0": [0, 0, 0, 19, 19, 38, 78, 78, 82, 82, 113, 115, 115, 142, 149, 164, 169, 185], "ζ = 1/6*": [33, 33, 50, 51, 67, 72, 92, 94, 99, 101, 130, 133, 140, 141, 142, 151, 157, 168], "ζ = 1/4": [40, 43, 69, 71, 77, 82, 98, 99, 103, 104, 131, 133, 139, 141, 148, 152, 159, 162], "ζ = 1/3*": [45, 45, 78, 78, 78, 78, 103, 103, 107, 107, 130, 131, 138, 138, 155, 155, 157, 157], "ζ = 1/2": [44, 46, 53, 55, 76, 83, 87, 90, 107, 113, 129, 132, 141, 143, 145, 146, 168, 171]}, "(0, 0, ζ)": {"ζ = 0": [0, 0, 0, 19, 19, 38, 78, 78, 82, 82, 113, 113, 115, 115, 142, 149, 183, 185], "ζ = 3/8*": [4, 4, 7, 19, 19, 37, 78, 78, 82, 82, 113, 113, 115, 115, 142, 149, 183, 185], "ζ = 3/4*": [7, 7, 14, 18, 18, 35, 78, 78, 82, 82, 113, 113, 115, 115, 143, 148, 184, 185], "ζ = 9/8*": [10, 10, 16, 16, 20, 31, 79, 79, 81, 81, 114, 114, 115, 115, 144, 147, 184, 185], "ζ = 3/2": [13, 13, 13, 13, 26, 26, 79, 79, 81, 81, 114, 114, 114, 114, 145, 146, 184, 184]}}, "density_of_states": {"bin_width_cm-1": 10, "percent_of_modes": [0, 1, 2, 6, 7, 4, 3, 6, 10, 5, 8, 4, 3, 15, 13, 3, 8, 2, 0]}, "mean_frequency_cm-1": 104, "mean_frequency_by_element_cm-1": {"Cd": 95, "Br": 109}, "debye_temperature_of_the_mean_frequency_K": 199, "widest_gap_cm-1": 0, "zero_point_energy_meV_per_atom": 19.3, "vibrational_free_energy_meV_per_atom": {"50 K": 18, "100 K": 10, "200 K": -20, "298 K": -61, "600 K": -233, "1000 K": -521}, "vibrational_entropy_J_per_K_mol_atoms": {"50 K": 8.5, "100 K": 20.3, "200 K": 35.8, "298 K": 45.3, "600 K": 62.6, "1000 K": 75.3}, "isochoric_heat_capacity_J_per_K_mol_atoms": {"50 K": 12.9, "100 K": 20.4, "200 K": 23.6, "298 K": 24.3, "600 K": 24.8, "1000 K": 24.9}, "isochoric_specific_heat_at_298_K_J_per_g_K": 0.268, "mean_on_site_force_constant_N_per_m": {"Cd": 75, "Br": 63}, "rms_displacement_along_one_axis_at_298_K_Å": {"Cd": 0.147, "Br": 0.138}, "rms_displacement_along_one_axis_at_0_K_Å": {"Cd": 0.047, "Br": 0.05}, "rms_displacement_by_axis_at_298_K_Å": {"Cd": {"c": 0.184, "perpendicular to c": 0.125}, "Br": {"c": 0.145, "perpendicular to c": 0.135}}}, "measured": ["Measured on CdBr2 (hexagonal): heat capacity 76.7 J/(mol K).", "Measured on CdBr2 (CdCl2 type, R-3m): standard entropy 33.2 cal/(mol K) (298 K).", "Measured on CdBr2 (hexagonal): standard entropy 137.2 J/(mol K), or 45.73 J/(K·mol of atoms) (298 K).", "Measured on CdBr2 (hexagonal): standard entropy 137.2 J/(mol K) (298 K)."], "structure": {"cell": {"a": 3.98, "c": 37.706}, "sites": [["Cd", "3a", 0, 0, 0], ["Cd", "3b", 0, 0, 0.5], ["Br", "6c", 0, 0, 0.1251], ["Br", "6c", 0, 0, 0.2918]], "relaxed_in": "r²SCAN+rVV10", "starting_structure": "a calculated one from the Open Quantum Materials Database"}, "ground_state": {"method": "r²SCAN+rVV10", "program": "dft", "energy_above_hull_meV_per_atom": 0, "magnetic_order": "none"}, "notes_on_the_results": {"notes": ["The optical frequencies at Γ are without the shift of the longitudinal modes, which takes none above the highest.", "The zone's boundary is listed only where a wave doubles the cell. The softest mode there has 58% of its kinetic energy on Br and 42% on Cd, and moves the atoms mostly perpendicular to c.", "The spectrum has no gap wider than 6 cm⁻¹."]}, "run_times": {"this_property": ["r²SCAN+rVV10 single point, 9 runs (6 atoms, 128 k-points): 12 to 28 s each on 4 vCPUs (Intel Xeon), summing to 3.6 min.", "r²SCAN+rVV10 single point, 39 runs: from 6 s (12 atoms, 64 k-points) to 47 s (24 atoms, 32 k-points) on 16 vCPUs, summing to 14 min.", "r²SCAN DFPT permittivity and Born charges with their ground state (6 atoms, 64 k-points, further k-points of its own for the field's response): 38 s on 4 vCPUs (Intel Xeon).", "phonopy, phonon spectrum and thermal properties from given force constants (6 atoms): 3 s on 4 vCPUs (AMD EPYC).", "phonopy, phonon density of states from given force constants (6 atoms): 2 s on 4 vCPUs (AMD EPYC).", "phonopy, phonon dispersion from given force constants (6 atoms): 2 s on 4 vCPUs (AMD EPYC).", "Together these used 4.0 vCPU-hours."]}}